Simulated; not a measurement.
{"step": "Al(C2H5)3* + ScI3* → Al(C2H5)3I* + ScI2*", "face": "Al₃Sc(111)", "about": "Part of a network of reactions for the thermal atomic layer deposition of Al3Sc on itself. The slab was cut from the crystal at rev-vdW-DF2's lattice (a = 4.094 Å), and is 7.3 Å thick, with its lowest 50% of atoms held and Al and Sc outermost. In rev-vdW-DF2 it had the lowest surface energy of 9 endings of 5 low-index faces that aren't polar, each in its smallest cell, at chemical potentials midway between those of the film's equilibria with its two neighbouring solids. In rev-vdW-DF2's tests of this slab with Cl, CO and an adatom, a finer k-mesh than the energies' moved an energy of adsorption by up to 0.03 eV (2.3%), a wider cell (where the site was the same) by 0.04 eV (2.8%), and more held layers by 0.11 eV (7.6%), where the percentages are of those energies' mean size.", "method": "Plane-wave PAW DFT in our DFT code. rev-vdW-DF2 made the structures and vibrations, from starts that learned potentials proposed, and r²SCAN+rVV10, optB88-vdW and RPBE are single points on those structures. optB88-vdW is close kin to rev-vdW-DF2, so their agreement shows little, and RPBE has no dispersion, so it binds large fragments too weakly. A star marks what is adsorbed. Each fragment is alone in its cell on a clean face, where a film that grows is crowded and rough. Energies are electronic, with no zero-point energy unless they say so. The slab is Al84Sc28, with its lowest 56 atoms held, in a cell of 2.03 nm² by 27.5 Å, with a dipole correction. Its k-mesh is 2×2 shifted for structures and 2×2 shifted for energies, which are extrapolated from a Gaussian smearing of 0.2 eV. Each energy had a search for lower electronic states. rev-vdW-DF2's also tested for a magnet, and the other methods have spin only where it found one. Wavenumbers are with the slab held still, so by the reduced mass the stretch of a bond to one of its atoms is too low, by up to about half where that atom is much the lighter. Reactants and products are each at their lowest found, and apart, from runs that aren't among those timed here. For a metal complex that any cycle doses, a whole silane, H2, O2, O3 and N2O, that is only among the forms in which it lands from the gas. Atoms count as bonded within 1.22 times the sum of their covalent radii plus 0.1 Å, and hollows of different stacking aren't told apart.", "search": "The learned potential PET-MAD began 54 scans and 120 guesses with the bonds half made, and refined the lowest, which it also tried at 72 other places. Another learned potential climbed from 32 copies of the lowest tops. DFT tried 4 of the lowest paths, and a lower one may exist. Moves between sites and conformers are taken to be faster than the step. One calculator jumped between all these structures, which is the likely cause of any warning on its trajectory's energy. This is a second and harder search, whose top is given in place of the first one's.", "known_errors": ["Against 15 barriers of small molecules on Ru, Rh, Ir and NiAl, derived from measurements (three are those of functionals that match molecular beams, one of them RPBE), the mean absolute error was 0.41 eV (46% of the mean size) in rev-vdW-DF2, 0.50 (55%) in r²SCAN+rVV10, 0.35 (39%) in optB88-vdW and 0.16 (18%) in RPBE. On average rev-vdW-DF2 put the 7 from the gas 0.56 eV (77%) too low, the 5 splittings on the surface 0.29 eV (31%) too low and the 3 recombinations 0.28 eV (22%) too high. In rev-vdW-DF2, 29 differences between them of over 0.2 eV (0.87 on average) were 58% off, and 86% had the right sign. So rev-vdW-DF2 missed our pass mark (0.2 eV and 25%, with differences under 50% off and 85% right in sign). RPBE met it. Trends between faces are barely tested. No measured case had a halogen, a precursor or a large ligand, or was on Mo or a silicide.", "In all 26 whole reactions that were checked against tabulated enthalpies (of metal halides, carbonyls and RuO₄), all four methods put the way from the gaseous precursor to the film too far uphill, by a mean 1.6 to 1.9 eV a molecule (47% to 57% of the mean size). Their spread doesn't show this error, and how it's shared among the steps is unknown.", "A random 162 steps were searched again on PET-MAD alone, about three times as hard and from another seed. In rev-vdW-DF2 its top was over 0.1 eV lower (about 14% of a typical barrier) in 24, and that much higher in 11. Only 10 of the lower ones were converged saddles that lead to the products, and those were at most 0.5 eV lower.", "As a test of the program alone, VASP made r²SCAN+rVV10 single points on the same structures for 1099 steps of smaller fragments without spin. Its barriers differed from our DFT code's by a mean 0.004 eV (0.6% of their mean size), and by at most 0.03."], "outcome": "The top is a saddle that was converged on DFT's forces, with a negative curvature along its mode. DFT relaxations from its two sides gave the structures before and after it. Those could stop at 0.05 eV/Å, so either may be a shelf and no true minimum.", "top_above_the_reactants_eV": {"rev-vdW-DF2": 1.04, "r²SCAN+rVV10": 1.09, "optB88-vdW": 1.01, "RPBE": 0.86, "range": "0.23 eV, 23% of their mean size (0.08 eV without RPBE)"}, "reaction_energy_eV": {"rev-vdW-DF2": 1.07, "r²SCAN+rVV10": 1.1, "optB88-vdW": 1.04, "RPBE": 0.78, "range": "0.32 eV, 32% of their mean size (0.06 eV without RPBE)", "signs": "agree"}, "rates": {"about": "By transition-state theory, at kT/h over the highest in free energy of the top and the two sides, with no tunnelling, diffusion or count of equivalent paths. Where two fragments meet, a constant is per site, and is to be multiplied by both coverages. The adsorbate's atoms vibrate harmonically on a rigid slab, with imaginary modes and those under 50 cm⁻¹ raised to that, which understates the entropy of what is loosely bound.", "°C": [200, 300, 400], "forward": {"rev-vdW-DF2_zero_point_change_to_the_top_eV": 0.02, "rev-vdW-DF2_prefactor_over_the_top_at_300_°C_per_s": "5.5e+12", "log10_rate_constant_per_s": {"rev-vdW-DF2": [1.4, 3.4, 4.8], "r²SCAN+rVV10": [0.9, 3.0, 4.4], "optB88-vdW": [1.8, 3.7, 5.1], "RPBE": [3.4, 5.0, 6.1], "range": [2.5, 2.0, 1.7], "range_without_RPBE": [0.9, 0.7, 0.7]}}, "backward": {"rev-vdW-DF2_zero_point_change_to_the_top_eV": -0.01, "rev-vdW-DF2_prefactor_over_the_top_at_300_°C_per_s": "7.0e+11", "log10_rate_constant_per_s": {"rev-vdW-DF2": [12.3, 12.2, 12.1], "r²SCAN+rVV10": [12.0, 12.0, 12.0], "optB88-vdW": [12.3, 12.2, 12.1], "RPBE": [11.1, 11.2, 11.3], "range": [1.2, 1.0, 0.8], "range_without_RPBE": [0.3, 0.2, 0.1]}}}, "in_rev-vdW-DF2": {"apart": {"Al(C2H5)3*": "Al to 2 Al and 1 Sc; C to 1 Sc; H to 1 Sc", "ScI3*": "Sc to 3 Al; I to 1 Sc (×3)", "Al(C2H5)3I*": "C to 1 Sc; I to 2 Al and 1 Sc", "ScI2*": "Sc to 3 Al; I to 1 Sc (×2)"}, "along_the_path": {"before": {"eV_against_the_top_on_the_structures_mesh": -0.99, "parting_Sc23–I25_Å": 2.83, "forming_Al1–I25_Å": 5.17, "bonded": "Al to 2 Al and 1 Sc; C to 1 Sc; H to 1 Sc (×2); Sc to 3 Al; I to 1 Sc (×3)"}, "top": {"eV_against_the_top_on_the_structures_mesh": 0.0, "parting_Sc23–I25_Å": 4.07, "forming_Al1–I25_Å": 3.26, "bonded": "C to 1 Sc; H to 1 Sc; Sc to 3 Al; I to 1 Sc (×2); I to 1 Al and 1 Sc"}, "after": {"eV_against_the_top_on_the_structures_mesh": 0.0, "parting_Sc23–I25_Å": 4.21, "forming_Al1–I25_Å": 3.16, "bonded": "C to 1 Sc; H to 1 Sc; Sc to 3 Al; I to 1 Sc (×2); I to 1 Al and 1 Sc"}}, "at_the_top": {"bonds_to_the_slab_Å": {"C2–Sc(s)": [2.77], "H4–Sc(s)": [2.26], "Sc23–Al(s)": [2.78, 2.86, 2.87], "I24–Sc(s)": [3.01], "I25–Sc(s)": [2.97], "I25–Al(s)": [3.0], "I26–Sc(s)": [3.01]}, "own_bonds_Å": {"Al1–C2": 2.02, "C2–C5": 1.54, "Al1–C9": 1.98, "C9–C12": 1.54, "Al1–C16": 2.0, "C16–C19": 1.53, "Sc23–I24": 2.81, "Sc23–I26": 2.81}, "bader_charge_e": -0.74, "bader_charges_e": {"Al1": 2.19, "C2": -0.67, "C5": 0.02, "C9": -0.66, "C12": 0.04, "C16": -0.67, "C19": 0.03, "Sc23": 1.36, "I24": -0.64, "I25": -0.66, "I26": -0.64}, "work_function_eV": {"clean": 4.43, "with_it": 4.39}, "d_band_centre_of_the_bonded_atoms_when_clean_eV": 1.96, "largest_move_of_a_slab_atom_Å": 0.25, "wavenumbers_cm-1": "12i 23 26 36 36 39 46 48 64 64 72 74 78 83 90 102 106 114 117 138 149 150 189 202 221 226 232 262 293 320 468 547 579 587 635 759 844 874 889 897 934 939 970 983 996 1091 1173 1179 1183 1209 1212 1330 1355 1366 1384 1392 1422 1431 1434 1434 1444 1447 1457 2726 2802 2812 2868 2883 2905 2908 2916 2934 2943 2964 2971 2978 2978 2992", "structure_Å": "Al1 0.00 0.00 3.68; C2 -0.34 1.73 2.69; H3 0.58 2.02 2.14; H4 -1.17 1.47 1.98; C5 -0.80 2.88 3.60; H6 -1.73 2.62 4.14; H7 -0.04 3.11 4.36; H8 -1.00 3.81 3.04; C9 1.16 0.22 5.27; H10 1.46 -0.76 5.67; H11 0.51 0.66 6.05; C12 2.39 1.12 5.07; H13 3.10 0.67 4.35; H14 2.95 1.28 6.01; H15 2.12 2.11 4.68; C16 -1.48 -1.34 3.57; H17 -2.23 -0.94 2.86; H18 -1.96 -1.26 4.57; C19 -1.24 -2.82 3.27; H20 -0.77 -2.95 2.27; H21 -2.17 -3.41 3.29; H22 -0.53 -3.29 3.97; Sc23 5.03 -4.91 1.99; I24 7.64 -5.21 2.98; I25 2.42 -1.83 2.48; I26 3.13 -6.74 2.98; Sc(s) -0.41 2.15 -0.04; Al(s) 3.32 -4.44 -0.25; Al(s) 6.17 -3.38 -0.15; Al(s) 5.63 -6.49 -0.22; Sc(s) 8.25 -5.38 0.03; Sc(s) 3.93 -1.62 -0.06; Al(s) 1.14 -2.65 -0.10; Sc(s) 2.89 -7.26 0.03"}}, "notes": ["Whatever has over nine atoms other than H is in a wider cell than the rest. Each energy is taken against its own cell's clean slab.", "In rev-vdW-DF2, optB88-vdW the top lies below the reactants or the products, so the barrier is only the rise to the higher of those."], "run_times": ["a search for a fragment's poses with the learned potential PET-MAD (134 atoms): 7,418 s on 16 vCPUs (Intel Xeon 6975P-C).", "a search for a step's saddles with the learned potential PET-MAD (138 atoms): 10,141 s on 16 vCPUs (AMD EPYC 9755).", "rev-vdW-DF2 search for a saddle and its ends in our DFT code, with the learned potential PET-MAD choosing the steps, 2 runs (138 atoms): 1,709 to 17,903 s each on 16 vCPUs (AMD EPYC 9755, Intel Xeon 6975P-C).", "rev-vdW-DF2 relaxation of a slab in our DFT code (112 atoms): 53 s on 16 vCPUs (AMD EPYC).", "rev-vdW-DF2 single point on a slab in our DFT code, with a search for lower electronic states, 3 runs (112 to 138 atoms): 47 to 405 s each on 16 vCPUs (AMD EPYC).", "r²SCAN+rVV10 single point on a slab in our DFT code, with a search for lower electronic states, 2 runs (112 to 138 atoms): 146 to 153 s each on 16 vCPUs (AMD EPYC).", "optB88-vdW single point on a slab in our DFT code, with a search for lower electronic states, 2 runs (112 to 138 atoms): 37 to 53 s each on 16 vCPUs (AMD EPYC).", "RPBE single point on a slab in our DFT code, with a search for lower electronic states, 2 runs (112 to 138 atoms): 36 to 37 s each on 16 vCPUs (AMD EPYC).", "searches for saddles and their ends with a learned potential, and not DFT (138 atoms): 44 s on one shared H100.", "rev-vdW-DF2 force constants of an adsorbate by finite differences in our DFT code, 5 runs (138 atoms): 650 to 1,162 s each on 16 vCPUs (AMD EPYC, Intel Xeon)."]}